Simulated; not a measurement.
{"formula": "BaGeTeO6", "space_group": "P-6c2", "property": "surface energy and band edges", "of": {"face": "(1 0 -1 1)", "terminations": ["O, with O at 0.32 Å and Te at 0.61 Å beneath it as cut", "O, with O at 0.28 Å and Ge at 0.60 Å beneath it as cut"]}, "method": {"name": "r²SCAN on a slab", "program": "dft"}, "notes": ["The cut parts a slightly buckled plane of atoms, and a face that ends in the whole plane can have very different values.", "The cut breaks 4.7 Ge–O (1.91 Å), 4.7 Te–O (1.93 Å) and 3.1 Ba–O (2.69 Å) bonds per nm², for the two new faces together.", "The slab's two sides differ, so its energy and stress are their means, and any pair of numbers is in the order of the terminations.", "The slab is bare and stoichiometric. A learned potential (PET-OMat) chose its cut.", "The values leave out spin–orbit coupling.", "The remaining notes are on the crystal's structure and ground state.", "The gap in r²SCAN is typically 20 to 30% too narrow, by our tests."], "caution": "Some of these results are doubtful; see the notes after them.", "values": {"mean_surface_energy_J_per_m2": null, "ionisation_energy_eV": null, "electron_affinity_eV": null}, "structure": {"cell": {"a": 5.109, "c": 11.669}, "sites": [["Ba", "2b", 0, 0, 0.25], ["Ge", "2c", "1/3", "2/3", 0], ["Te", "2e", "2/3", "1/3", 0], ["O", "12l", 0.0039, 0.3885, 0.093]], "relaxed_in": "r²SCAN", "starting_structure": "a calculated one from the Open Quantum Materials Database", "slab": {"atoms": 90, "thickness_A": 20.7, "surface_cell": {"a": 5.11, "b": 12.74, "gamma": 78.4}}}, "ground_state": {"method": "r²SCAN", "program": "dft", "energy_above_hull_meV_per_atom": 0, "magnetic_order": "none"}, "notes_on_the_results": {"notes": ["As cut, the slab has an electric field inside, from a polar cut or from charge that passes between its sides, and it wasn't relaxed. Another termination of this face needn't have one. Such a field tilts a slab's levels, and makes its energy depend on its thickness. So its figures are unreliable, and none is given as a value."], "on_the_method": {"known_error": "None applies, since it gives no value."}}, "run_times": {"this_property": ["The learned potential PET-OMat, first guess at the structure, which DFT may not use (18 atoms): 10 s on 4 vCPUs (AMD EPYC).", "The learned potential PET-OMat, screening and relaxations of candidate slabs, 4 runs (at most 128 atoms): from 75 s (1 face) to 7.5 min (13 faces) on 16 vCPUs (Intel Xeon), summing to 13 min.", "r²SCAN single point, 17 runs: from 34 s (54 atoms, 8 k-points, cell with vacuum) to 8.7 min (108 atoms, 44 k-points, cell with vacuum) on 16 vCPUs (AMD EPYC), summing to 55 min.", "r²SCAN single point, 7 runs: from 22 s (18 atoms, 48 k-points) to 70 s (36 atoms, 12 k-points, cell with vacuum) on 4 vCPUs, summing to 4.8 min.", "r²SCAN relaxation in a fixed cell (36 atoms, 8 k-points, cell with vacuum, 7 steps): 87 s on 4 vCPUs (Intel Xeon Platinum 8488C).", "r²SCAN relaxation in a fixed cell, 4 runs (cell with vacuum): from 41 s (72 atoms, 8 k-points, 2 steps) to 5.0 min (90 atoms, 24 k-points, 5 steps) on 16 vCPUs (AMD EPYC), summing to 9.2 min.", "r²SCAN single point with band energies, 2 runs (cell with vacuum): 2.8 min (72 atoms, 12 k-points, bands at 29 k-points) and 7.8 min (90 atoms, 55 k-points, bands at 22 k-points) on 16 vCPUs (AMD EPYC).", "r²SCAN single point with band energies (18 atoms, 32 k-points, bands at 1 k-point): 12 s on 4 vCPUs (AMD EPYC).", "HSE06 single point with band energies (18 atoms, 32 k-points, bands at 1 k-point): 29 s on 16 vCPUs (AMD EPYC).", "HSE06 single point, 2 runs (cell with vacuum): 7.4 min (36 atoms, 6 k-points) and 51 min (54 atoms, 8 k-points) on 16 vCPUs (AMD EPYC).", "Together these used 40 vCPU-hours.", "These runs were for 6 cuts of its faces together."]}}